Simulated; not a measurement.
{"formula": "TaNiIrGa", "space_group": "I-4m2", "property": "relaxed structure and formation energy", "method": {"name": "r²SCAN", "program": "dft", "known_error": "On magnetic metals in our tests, it missed measured formation enthalpies by 0.08 eV per atom and volumes by 2% on average. Its competing phases and elements may have used any of our builds. Put on one zero, their energies agreed within 0.13 meV per atom in nine of ten, but about one magnetic run in fifty ended in another state."}, "notes": ["A learned potential took the relaxation's first steps, and DFT finished it. No distortion of lower symmetry was looked for, except any that an order of spins or orbitals brings, so the crystal may be unstable against one.", "The values with spin–orbit coupling rest on a further run, with no atom moved and the spins started along c. All the others leave it out.", "The hull is built from a list of measured and predicted phases of these elements, in the same method. Most of those were relaxed by a learned potential and then loosely by DFT, which in a few left the potential's cell as it was.", "In our tests the cohesive energies of 22 transition metals missed by 0.4 eV per atom on average, and a compound carries its elements' errors in proportion.", "The states at the Fermi level are averaged over about 0.1 eV.", "Our list of phases has no other structure of this formula, so none was compared.", "r²SCAN can give a metal moments that are too large, or that the real one lacks, and can choose the wrong order."], "structure": {"cell": {"a": 4.017, "c": 7.048}, "sites": [["Ta", "2a", 0, 0, 0], ["Ni", "2c", 0, 0.5, 0.25], ["Ir", "2d", 0, 0.5, 0.75], ["Ga", "2b", 0, 0, 0.5]], "relaxed_in": "r²SCAN", "before_relaxation": {"source": "a calculated one from the Alexandria database", "space_group": "I-4m2", "cell": {"a": 4.029, "c": 7.173}, "sites": [["Ta", "2a", 0, 0, 0], ["Ni", "2c", 0, 0.5, 0.25], ["Ir", "2d", 0, 0.5, 0.75], ["Ga", "2b", 0, 0, 0.5]]}}, "values": {"formation_energy_eV_per_atom": -0.506, "energy_above_hull_meV_per_atom": 34, "cohesive_energy_eV_per_atom": 6.15, "band_gap_eV": 0.0, "states_at_fermi_level_per_eV_per_atom": 0.1, "unenhanced_sommerfeld_coefficient_mJ_per_K2_per_mol_of_atoms": 0.25, "density_g_per_cm3": 14.65, "volume_Å3_per_atom": 14.22, "magnetic_order": "ferromagnetic", "kind_of_order_is_decided_in_this_method": true, "net_moment_μB_per_formula_unit": 1.01, "formation_energy_with_spin_orbit_eV_per_atom": -0.506, "band_gap_with_spin_orbit_eV": 0.0, "states_at_fermi_level_with_spin_orbit_per_eV_per_atom": 0.11, "dimensions_of_bonding": 3, "is_polar": false, "nearest_neighbours_Å": {"Ni–Ga": 2.67, "Ta–Ir": 2.67, "Ta–Ni": 2.67}, "neighbours": {"Ta": "4 Ni at 2.67 Å, 4 Ir at 2.67 Å and 4 Ga at 2.84 Å [cuboctahedron]", "Ni": "4 Ta at 2.67 Å, 4 Ga at 2.67 Å and 4 Ir at 2.84 Å [cuboctahedron]", "Ir": "4 Ta at 2.67 Å, 4 Ga at 2.67 Å and 4 Ni at 2.84 Å [cuboctahedron]", "Ga": "4 Ni at 2.67 Å, 4 Ir at 2.67 Å and 4 Ta at 2.84 Å [cuboctahedron]"}, "lowest_mixture_of_other_formulas": [{"formula": "TaIrGa", "space_group": "P-62m", "share_of_atoms": 0.469, "formation_energy_eV_per_atom": -0.614, "structure_is_from": "OQMD"}, {"formula": "TaNi2Ir", "space_group": "Cmcm", "share_of_atoms": 0.375, "formation_energy_eV_per_atom": -0.496, "structure_is_from": "OQMD"}, {"formula": "Ni2Ga3", "space_group": "P-3m1", "share_of_atoms": 0.156, "formation_energy_eV_per_atom": -0.426, "structure_is_from": "the Materials Project"}], "energy_above_that_mixture_meV_per_atom": 34}, "notes_on_the_results": {"notes": ["The formation energy is relative to bcc Ta, ferromagnetic fcc Ni, fcc Ir and α-Ga.", "It has no gap, as the valence and conduction bands overlap, by at least 0.41 eV.", "With spin–orbit coupling it has no gap, as the valence and conduction bands, of both spins together, overlap by at least 0.33 eV. Without it there is none, as they overlap by at least 0.41 eV. The two overlaps come from different k-points, so a change in them needn't all be the coupling's."]}, "run_times": {"relaxation_and_ground_state": ["The learned potential PET-OMat, first guess at the structure, which DFT may not use (4 atoms): 7 s on 4 vCPUs (Intel Xeon).", "r²SCAN single point, 9 runs: from 7 s (4 atoms, 147 k-points, spin-polarised) to 41 s (16 atoms, 200 k-points, spin-polarised, light settings) on 4 vCPUs (AMD EPYC), summing to 2.8 min.", "r²SCAN single point, 3 runs (spin-polarised): from 16 s (8 atoms, 500 k-points, light settings) to 26 s (8 atoms, 810 k-points) on 16 vCPUs (AMD EPYC), summing to 68 s.", "r²SCAN relaxation (4 atoms, 800 k-points, spin-polarised, 5 steps): 15 s on 4 vCPUs (AMD EPYC).", "r²SCAN relaxation, 2 runs (spin-polarised, 4 steps): 26 s (4 atoms, 3,888 k-points) and 27 s (8 atoms, 810 k-points) on 16 vCPUs (AMD EPYC).", "r²SCAN single point with band energies, 2 runs (4 atoms, 3,888 k-points, spin-polarised): 19 s (bands at 301 k-points) and 28 s (bands at 1,204 k-points) on 16 vCPUs (AMD EPYC).", "r²SCAN single point with band energies, 2 runs (4 atoms, 3,888 k-points, spin-polarised): 45 s (bands at 23 k-points) and 47 s (bands at 10 k-points) on 4 vCPUs (AMD EPYC).", "r²SCAN single point with density of states (4 atoms, 14×14×14 k-mesh, spin-polarised): 18 s on 16 vCPUs (AMD EPYC).", "r²SCAN+SOC single point with density of states (4 atoms, 14×14×14 k-mesh): 35 s on 16 vCPUs (AMD EPYC).", "r²SCAN+SOC single point with band energies (4 atoms, 14×14×14 k-mesh, bands at 15 k-points): 36 s on 16 vCPUs (AMD EPYC).", "Together these used 87 vCPU-minutes."]}}